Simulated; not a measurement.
{"formula": "BaGdZn3GaO7", "space_group": "P6_3mc", "property": "effective masses", "method": {"name": "r²SCAN without spin–orbit coupling or phonons, as the bare bands' conductivity masses, averaged over each edge's carriers at 300 K", "program": "The DFT code and BoltzTraP2 26.3.1", "known_error": "We have no test on magnets, whose masses depend strongly on the functional."}, "notes": ["A carrier's mass is the harmonic mean over directions.", "The distance to the next band is the least at one k-point, among the states within 0.1 eV of the edge.", "A density-of-states mass is that of one band with both spins which would hold as many carriers.", "Spin–orbit coupling on its heavy atoms can change the masses markedly.", "The moments are held in their order, which a real crystal may have lost at 300 K. Another order, even of nearly the same energy, can halve or double a heavy mass.", "The remaining notes are on the crystal's structure and ground state.", "The gap in r²SCAN is typically 20 to 30% too narrow, by our tests.", "r²SCAN can choose the wrong magnetic order, or give one to a crystal that really has none."], "caution": "The crystal's structure or ground state is in some doubt; see the notes after the results.", "values": {"electron_mass_mₑ": 0.33, "electron_masses_by_direction_mₑ": {"in the ab plane": 0.33, "along c": 0.33}, "electron_density_of_states_mass_mₑ": 0.21, "effective_density_of_conduction_states_at_300_K_per_cm3": 2.5e+18, "conduction_bottom_at": "Γ", "distance_to_the_next_conduction_band_of_its_spin_eV": 1.73, "distance_to_the_conduction_bottom_of_the_other_spin_eV": 0.06, "hole_mass_mₑ": 2.6, "hole_masses_by_direction_mₑ": {"in the ab plane": 1.8, "along c": 13}, "hole_density_of_states_mass_mₑ": 3.1, "effective_density_of_valence_states_at_300_K_per_cm3": 1.4e+20, "valence_top_at": "Γ", "distance_to_the_next_valence_band_of_its_spin_eV": 0.0, "distance_to_the_valence_top_of_the_other_spin_eV": 0.15}, "structure": {"cell": {"a": 6.368, "c": 10.38}, "sites": [["Ba", "2b", "1/3", "2/3", 0], ["Gd", "2b", "1/3", "2/3", 0.3469], ["Zn", "6c", 0.1701, 0.8299, 0.6614], ["Ga", "2a", 0, 0, 0.4113], ["O", "2a", 0, 0, 0.2311], ["O", "6c", 0.1573, 0.8427, 0.4704], ["O", "6c", 0.4935, 0.5065, 0.2088]], "relaxed_in": "r²SCAN", "starting_structure": "a calculated one from the Open Quantum Materials Database"}, "ground_state": {"method": "r²SCAN", "program": "dft", "energy_above_hull_meV_per_atom": 0, "magnetic_order": "ferromagnetic", "kind_of_order_is_decided_in_this_method": false}, "notes_on_the_results": {"notes": ["Two bands of one spin meet at the valence top.", "The remaining notes are on the crystal's structure and ground state.", "The magnetic order is undecided, since the lowest states are too close to rank with confidence.", "The gap depends on the order: in r²SCAN and on the same k-points, another state, with opposed spins and no net moment, has a gap that is 0.06 eV wider."]}, "run_times": {"this_property": ["r²SCAN single point with band energies, 8 runs (26 atoms, 144 k-points, spin-polarised): from 95 s (bands at 3 k-points) to 4.5 min (bands at 160 k-points) on 16 vCPUs (AMD EPYC), summing to 24 min.", "BoltzTraP2, band interpolation and Boltzmann transport (26 atoms, 12 bands, 154 irreducible k-points): 9 s on 4 vCPUs (AMD EPYC).", "Together these used 6.5 vCPU-hours."]}}